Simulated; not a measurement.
{"formula": "SrLuCuS3", "space_group": "Cmcm", "property": "point defect", "of": {"defect": "Lu on Sr's site"}, "method": {"name": "r²SCAN supercell at one k-point, searched from several starting structures in PBEsol, corrected for its size, and set against HSE06's band edges", "program": "VASP 6.6.1, with our DFT code for the band edges and the permittivity, and pydefect 0.10.1 for the correction"}, "notes": ["Charges from +1 to −1 were calculated, in a supercell of 60 atoms whose images lie 10.0 Å apart. There, at one mean-value k-point, away from Γ, VASP relaxed ten defect structures with PBEsol, and then, with r²SCAN, the best at each charge that the defect held. A relaxation stops, often at its first step in the second functional, once it is predicted to gain under 4 meV more in the first or 8 meV in the second, and that gain is counted. One that runs out of steps may have up to 50 meV left. The size correction (after Kumagai and Oba) uses a static permittivity of 11.7 to 17.7 by axis.", "Only the nearest neighbours are listed, so longer bonds may be left out.", "The remaining notes are on the crystal's structure and ground state.", "r²SCAN puts Cu's and Ag's filled d levels too high, so such a compound's gap is typically 0.6 to 1.1 eV too narrow, and can close."], "caution": "Some of these results are doubtful; see the notes after them.", "structure": {"cell": {"a": 3.889, "b": 12.977, "c": 10.01}, "sites": [["Sr", "4c", 0, 0.2518, 0.25], ["Lu", "4a", 0, 0, 0], ["Cu", "4c", 0, 0.5283, 0.25], ["S", "4c", 0, 0.9256, 0.25], ["S", "8f", 0, 0.3653, 0.5648]], "relaxed_in": "r²SCAN", "starting_structure": "a measured one from the Crystallography Open Database"}, "values": {"host_band_gap_eV": 2.27, "stable_charges": [1, 0], "transition_levels": [{"charges": "+1/0", "above_valence_band_eV": 2.23, "below_conduction_band_eV": 0.04, "kind": "shallow donor"}], "formation_energy_with_fermi_level_at_valence_band_top_eV": {"+1": -0.2, "0": 2.03}, "formation_energy_with_fermi_level_in_mid_gap_eV": 0.94, "growth_for_these_energies": {"favours_the_defect": "most", "chemical_potentials_from_elements_at_0_K_eV": {"Lu": -4.49, "Sr": -4.39}, "in_equilibrium_with": ["elemental Cu", "solid Lu₂S₃ (structure by analogy)"]}, "opposite_growth": {"chemical_potentials_from_elements_at_0_K_eV": {"Lu": -5.66, "Sr": -4.56}, "in_equilibrium_with": ["solid SrS from the Materials Project", "solid CuS from the Materials Project"], "adds_to_formation_energy_eV": 1.0}}, "ground_state": {"method": "r²SCAN", "program": "our DFT code", "energy_above_hull_meV_per_atom": 0, "magnetic_order": "none"}, "notes_on_the_results": {"notes": ["Aligned by the mean electrostatic potential, HSE06's valence-band top lies 0.62 eV below r²SCAN's, and its conduction-band bottom 0.09 eV above r²SCAN's, whose gap is 1.56 eV with the supercell's settings. Unless it is said below, a deep level stays put while those edges move, so its depth changes by that edge's shift.", "The level (+1/0) is shallow: no deeper state of its electron was found by a search that began in PBEsol, and a hydrogen-like model with a calculated band mass of 0.58 free-electron masses binds it by roughly 0.038 eV.", "At a charge of +1, it has 8 S at 2.85 to 3.56 Å and 3 Cu at 3.36 to 3.69 Å, where Sr had 8 S at 2.98 to 3.48 Å and 3 Cu at 3.49 to 3.59 Å.", "At a charge of −1 the extra electrons spread widely from each of the search's usual starting structures that settled in PBEsol, whose conduction band lies too low. So four distorted starting structures were relaxed again at a k-point where that band lies 0.51 eV higher. None gave a settled structure with those electrons localised in the gap. A DX centre isn't ruled out.", "With the Fermi level less than 0.20 eV above the valence-band top its energy is below zero, so it would form until it had pushed the Fermi level back.", "The remaining notes are on the crystal's structure and ground state.", "An estimate puts this formula's other structure higher. It rests on a stored DFT result in our DFT code's r²SCAN+rVV10, shifted by a fit to the scale of our DFT code's r²SCAN. Only the shift depends on a structure that a learned potential relaxed."], "on_the_method": {"known_error": "This sort of defect wasn't checked systematically, but donors' levels deeper than 0.1 eV were 0.4 eV from measured ones on average, and anion vacancies' 0.6 eV; formation energies were 0.5 eV off for Schottky and Frenkel pairs, nearly all in halides, and a like calculation of neutral oxygen vacancies was 0.8 eV off."}}, "run_times": {"this_property": ["Our DFT code, r²SCAN single point (12 atoms, 48 k-points): 11 s on 4 vCPUs (Intel Xeon).", "Our DFT code, HSE06 single point (12 atoms, 48 k-points): 44 s on 16 vCPUs (AMD EPYC).", "Our DFT code, r²SCAN single point with band energies (12 atoms, 96 k-points, bands at 4 k-points): 18 s on 4 vCPUs (Intel Xeon).", "Our DFT code, r²SCAN DFPT Γ-point phonons, permittivity and Born charges with their ground state (12 atoms, 81 k-points, further k-points of its own for the field's response): 51 s on 16 vCPUs (AMD EPYC).", "pydefect, finite-size charge corrections, 9 runs: 2 s each on 4 vCPUs (Intel Xeon), summing to 18 s.", "Its runs, timed or not, include those on the perfect crystal, and any on an element, but not those behind its hull of competing phases."]}}